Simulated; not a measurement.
{"formula": "Ta2Ni2Rh", "space_group": "P4/mbm", "property": "relaxed structure and formation energy", "method": {"name": "r²SCAN", "program": "dft", "known_error": "On alloys and other crystals with few anions or none in our tests, it missed measured formation enthalpies by 0.05 eV per atom and volumes by 1.5% on average. Its competing phases and elements may have used any of our builds. Put on one zero, their energies agreed within 0.13 meV per atom in nine of ten, but about one magnetic run in fifty ended in another state."}, "notes": ["A learned potential took the relaxation's first steps, and DFT finished it. No distortion of lower symmetry was looked for, except any that an order of spins or orbitals brings, so the crystal may be unstable against one.", "The values with spin–orbit coupling rest on a further run, with no atom moved. All the others leave it out.", "The hull is built from a list of measured and predicted phases of these elements, in the same method. Most of those were relaxed by a learned potential and then loosely by DFT, which in a few left the potential's cell as it was.", "In our tests the cohesive energies of 22 transition metals missed by 0.4 eV per atom on average, and a compound carries its elements' errors in proportion.", "The states at the Fermi level are averaged over about 0.1 eV.", "The formation energy is relative to bcc Ta, ferromagnetic fcc Ni and fcc Rh.", "Our list of phases has no other structure of this formula, so none was compared."], "structure": {"cell": {"a": 6.714, "c": 3.109}, "sites": [["Ta", "4g", 0.1762, 0.6762, 0], ["Ni", "4h", 0.3753, 0.8753, 0.5], ["Rh", "2b", 0, 0, 0.5]], "relaxed_in": "r²SCAN", "before_relaxation": {"source": "a calculated one from the Alexandria database", "space_group": "P4/mbm", "cell": {"a": 6.769, "c": 3.142}, "sites": [["Ta", "4g", 0.176, 0.676, 0], ["Ni", "4h", 0.3752, 0.8752, 0.5], ["Rh", "2b", 0, 0, 0.5]]}}, "values": {"formation_energy_eV_per_atom": -0.384, "energy_above_hull_meV_per_atom": 21, "cohesive_energy_eV_per_atom": 6.52, "band_gap_eV": 0.0, "states_at_fermi_level_per_eV_per_atom": 0.34, "unenhanced_sommerfeld_coefficient_mJ_per_K2_per_mol_of_atoms": 0.79, "density_g_per_cm3": 13.8, "volume_Å3_per_atom": 14.01, "magnetic_order": "none", "formation_energy_with_spin_orbit_eV_per_atom": -0.389, "band_gap_with_spin_orbit_eV": 0.0, "states_at_fermi_level_with_spin_orbit_per_eV_per_atom": 0.34, "dimensions_of_bonding": 3, "is_polar": false, "nearest_neighbours_Å": {"Ni–Ni": 2.37, "Ta–Ni": 2.45, "Ni–Rh": 2.65}, "neighbours": {"Ta": "6 Ni (2 at 2.45 and 4 at 2.57 Å), 4 Rh at 2.92 Å and 2 Ta at 3.11 Å", "Ni": "1 Ni at 2.37 Å, 6 Ta (2 at 2.45 and 4 at 2.57 Å) and 2 Rh at 2.65 Å", "Rh": "4 Ni at 2.65 Å, 8 Ta at 2.92 Å and 2 Rh at 3.11 Å"}, "lowest_mixture_of_other_formulas": [{"formula": "TaNi3", "space_group": "I4/mmm", "share_of_atoms": 0.533, "formation_energy_eV_per_atom": -0.341, "structure_is_from": "the Materials Project"}, {"formula": "Ta3Rh", "space_group": "Pm-3n", "share_of_atoms": 0.267, "formation_energy_eV_per_atom": -0.364, "structure_is_by_analogy": true}, {"formula": "TaRh2", "space_group": "I4_1/amd", "share_of_atoms": 0.2, "formation_energy_eV_per_atom": -0.633, "structure_is_from": "our own calculations"}], "energy_above_that_mixture_meV_per_atom": 21}, "notes_on_the_results": {"notes": ["No lower state came from starting with parallel or opposed spins."]}, "run_times": {"relaxation_and_ground_state": ["The learned potential PET-OMat, first guess at the structure, which DFT may not use (10 atoms): 7 s on 4 vCPUs (Intel Xeon).", "r²SCAN single point, 9 runs: from 9 s (10 atoms, 72 k-points, spin-polarised) to 35 s (20 atoms, 108 k-points, spin-polarised, light settings) on 4 vCPUs (AMD EPYC), summing to 2.9 min.", "r²SCAN single point, 2 runs (20 atoms, 108 k-points, spin-polarised, light settings): 15 to 18 s each on 16 vCPUs.", "r²SCAN relaxation (10 atoms, 256 k-points, 6 steps): 20 s on 4 vCPUs (AMD EPYC).", "r²SCAN single point with band energies (10 atoms, 350 k-points, bands at 168 k-points): 11 s on 16 vCPUs (AMD EPYC).", "r²SCAN single point with density of states (10 atoms, 250 k-points, 2,000-point k-mesh for the density of states): 8 s on 16 vCPUs (AMD EPYC).", "r²SCAN+SOC single point with density of states (10 atoms, 250 k-points, 2,000-point k-mesh for the density of states): 35 s on 16 vCPUs (AMD EPYC).", "Together these used 37 vCPU-minutes."]}}